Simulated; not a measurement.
{"material": "amorphous Zr₇₁Ta₁₉Cu₁₀", "nominal_atomic_percent": {"Cu": 10.0, "Ta": 19.0, "Zr": 71.0}, "how_its_cells_were_made": "The learned potential PET-MAD-S 1.6 cooled 6 melts of about 100 atoms (starting temperature 2100 to 2400 K) at 16 to 50 K/ps, with its pressure corrected to DFT's, to 45% of their starting temperature, and then to 300 K in a few ps. VASP, in r²SCAN at one k-point, without spin, then relaxed each glass's atoms and volume at 0 K. So fast a quench leaves more disorder than a real glass has, and the composition may really crystallise or unmix.", "cell": "Number 5 of 6. One cell's values scatter about the glass's.", "atoms_in_the_cell": {"Cu": 10, "Ta": 18, "Zr": 69}, "structure": {"method": "A learned potential's quench, relaxed in r²SCAN by VASP.", "cubic_cell_side_angstrom": 12.722, "positions_angstrom": {"Cu": [[5.27, 0.12, 6.74], [12.13, 0.89, 9.62], [5.11, 5.97, 10.97], [3.38, 4.49, 4.47], [10.37, 0.26, 7.84], [2.8, 12.54, 7.0], [11.87, 9.38, 7.57], [0.95, 11.87, 10.36], [9.61, 6.62, 3.5], [4.28, 10.81, 7.79]], "Ta": [[6.59, 9.92, 0.78], [2.4, 11.28, 2.49], [4.49, 1.63, 12.27], [5.39, 8.45, 11.39], [11.06, 6.0, 10.24], [10.62, 8.35, 11.79], [9.92, 8.24, 8.93], [7.39, 8.25, 3.96], [9.71, 0.18, 2.14], [2.66, 12.2, 12.35], [4.94, 12.13, 1.3], [9.51, 5.62, 7.93], [3.68, 9.7, 0.41], [1.7, 8.7, 2.33], [2.64, 7.49, 11.82], [6.47, 1.88, 10.45], [4.79, 4.91, 6.66], [5.35, 11.39, 11.27]], "Zr": [[9.74, 10.52, 0.69], [2.79, 7.24, 4.81], [7.71, 7.83, 7.02], [0.07, 6.6, 4.23], [7.23, 11.81, 3.05], [8.8, 3.85, 10.31], [2.66, 1.43, 1.97], [12.39, 6.61, 7.46], [8.23, 7.68, 1.19], [0.6, 9.78, 12.51], [9.48, 10.03, 3.83], [0.08, 6.51, 12.67], [9.01, 2.7, 7.29], [11.37, 8.14, 2.04], [0.95, 3.5, 4.07], [0.3, 11.75, 7.62], [11.63, 3.32, 11.5], [4.56, 3.86, 2.15], [6.01, 9.22, 8.9], [11.05, 10.87, 10.16], [11.9, 0.23, 12.49], [0.87, 3.57, 0.95], [11.52, 3.52, 8.59], [3.41, 2.24, 6.07], [4.8, 9.51, 3.21], [7.64, 0.03, 12.55], [9.41, 10.57, 7.36], [1.94, 8.83, 7.41], [7.84, 4.72, 2.54], [4.54, 0.08, 4.16], [10.89, 4.63, 5.49], [3.96, 3.62, 9.38], [12.26, 11.07, 2.35], [11.16, 4.69, 2.47], [5.54, 6.14, 3.95], [11.0, 12.07, 5.03], [5.13, 6.96, 1.07], [3.56, 6.77, 8.94], [7.8, 5.22, 5.62], [10.24, 7.79, 5.79], [3.02, 10.01, 10.18], [1.19, 0.14, 4.75], [4.98, 8.02, 6.31], [2.34, 5.98, 2.08], [8.16, 10.05, 10.84], [0.28, 8.27, 9.97], [1.17, 5.09, 10.02], [6.57, 5.37, 8.73], [7.15, 12.3, 8.8], [3.0, 10.46, 5.34], [6.52, 10.56, 5.79], [6.14, 2.86, 4.7], [3.31, 4.6, 12.24], [1.39, 2.02, 8.14], [9.82, 5.54, 0.09], [3.94, 0.46, 9.42], [9.31, 2.38, 4.0], [6.13, 2.47, 7.67], [8.07, 0.32, 5.76], [9.48, 2.57, 0.66], [9.61, 0.96, 10.33], [11.85, 1.84, 6.1], [6.56, 4.22, 12.36], [1.63, 1.93, 11.14], [12.15, 1.46, 2.62], [1.84, 4.84, 6.9], [7.98, 6.92, 10.8], [0.09, 9.56, 4.97], [6.64, 1.85, 1.94]]}}, "density": {"method": "The volume that VASP's r²SCAN gave after the learned potential's quench.", "known_error": "Against 31 measured amorphous metals it was 3% high on average, and its root-mean-square error in a change was 9%.", "g_per_cm3": 8.22}, "resistivity": {"method": "Calculated by the Kubo–Greenwood formula, in r²SCAN without spin, by our plane-wave PAW DFT code, at 500 eV on a shifted 3×3×3 mesh. The formula's delta function is broadened to a half-width of 0.1 eV at 1/e of its height. The conductivity is averaged over the axes. The structure is VASP's relaxed one, with no thermal motion, so the temperature enters only by the Fermi function. Spin–orbit coupling, localisation beyond the cell, and a real sample's impurities, voids and surfaces are left out.", "known_error": "It narrowly missed our bar on 93 measured amorphous metals with under 40% of Mn, Fe and Co. It was about 10% low on average, and the root-mean-square error of the logarithm was 26% (32% among films), against 53% for one constant. By a split made afterwards, the 71 that are based on transition metals give 21% against 28%, with 83% of clearly different pairs in the right order, where our bar is 85%. All ten that measure over 300 µΩ cm came out at 0.4 to 0.7 of that. Only one of the 93 held nitrogen, and none was a boride or phosphide of an early transition metal.", "at_300_k_microohm_cm": 149.0, "at_other_broadenings_microohm_cm": {"0.05 eV": 148.0, "0.2 eV": 144.0, "0.4 eV": 138.0}, "notes_on_the_results": {"cautions": ["Among the checked alloys that were calculated at 100 to 200 µΩ cm, one constant did as well as this method (22%), so a small difference from another such alloy may not be real."]}}, "density_of_states": {"method": "Our sums over the same levels, in r²SCAN without spin, by our plane-wave PAW DFT code, each broadened by exp(−x²/s²) with s = 0.15 eV, and counting both spins.", "known_error": "It wasn't checked against measurements. A measured Sommerfeld coefficient is larger than the bare one, by the electrons' coupling to vibrations and spins.", "at_the_fermi_level_per_ev_and_atom": 1.1}, "run_times": ["r²SCAN ground state and Kubo–Greenwood sums in our DFT code (97 atoms): 434 s on 16 vCPUs (AMD EPYC)."]}